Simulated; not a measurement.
{"material": "amorphous Zr₅₀Hf₂₈Nb₂₂ oxide", "family": "amorphous high-κ oxides", "design": {"base": "Zr", "second": "Hf", "second_percent": 28, "third": "Nb", "third_percent": 22, "fourth": null, "fourth_percent": 0, "nitrogen": 0}, "nominal_atomic_percent": {"Hf": 9.0, "Nb": 7.07, "O": 67.85, "Zr": 16.08}, "method": "One cell of this glass, which learned potentials quenched from the melt and DFT then relaxed. One cell's values scatter about the glass's. Springs kept the hot anions from pairing. So fast a quench leaves more disorder than a real glass has, and the composition may really crystallise or unmix. VASP then calculated the cells in r²SCAN+rVV10 at one k-point, without spin. A cell counts as relaxed if no force is over 0.15 eV/Å. A learned potential proposes how the ions follow a strain or a field, and directions in which it slides are pinned. That can leave one cell's modulus a fifth too high. The moduli are Voigt's averages, an upper bound. Neighbours are counted within 1.32 times the cation's usual distance to its three nearest anions, and their means are over the cations. The mean bond length averages each kind of bond's median. The formation energy is from the elements' crystals and molecules, whose runs had their own cutoff and k-meshes, with no correction. The electrons' responses are plain r²SCAN's. The spectrum is of independent electrons on a finer mesh, with the empty bands raised by HSE06's shift. Tauc's line is fitted where α is 30,000 to 200,000 per cm, and no gap is given where it ends well below the cells' lowest transitions. The index is at 633 nm, from ε∞ in a finite field, with that spectrum's dispersion.", "check_against_measurements": {"summary": "Against measurements on dense films and bulk glasses of oxides and oxynitrides, this method's mean error, and its root-mean-square error in a change, were: density 1% low and 5% (45 cases); Young's modulus 18% low and 21% (29 cases); index 1% high and 3% (34 cases); dielectric constant κ 3% low and 37% (76 cases); Tauc gap 13% low and 23% (31 cases, and 1 with no value). Over amorphous materials of all sorts, they were 1% high and 2% for 50 bond lengths, and 1% high and 13% for 53 coordination numbers. No formation energy or thermal conductivity was compared.", "properties": {"density": {"bar": "met", "least_change_taken_as_resolved": "12%"}, "Young's modulus": {"bar": "missed, with an error in a change of 21% (23% among films), against a bar of 11% and 64% for predicting no change", "least_change_taken_as_resolved": "26%"}, "refractive index": {"bar": "missed, with an error in a change of 4.1% among films, against a bar of 3.5% and 19% for predicting no change", "least_change_taken_as_resolved": "7%"}, "dielectric constant κ": {"bar": "missed, with an error in a change of 37% (45% among films), against a bar of 15% and 90% for predicting no change", "least_change_taken_as_resolved": "57%"}, "Tauc gap": {"bar": "missed, with an error in a change of 23%, against a bar of 9% and 39% for predicting no change", "least_change_taken_as_resolved": "26%"}, "mean bond length": {"bar": "missed, with an error in a change of 2.7% among films, against a bar of 2% and 22% for predicting no change", "least_change_taken_as_resolved": "4%"}, "mean coordination number": {"bar": "missed, with an error in a change of 13% (15% among films), against a bar of 10% and 69% for predicting no change", "least_change_taken_as_resolved": "17%"}}}, "known_limit": "In the comparison with measurements, five of nine films with much La or Zr had a calculated κ of 1.6 to 1.8 times the measured one, though two of LaLuO₃ had a third too little. So a rise in κ that comes from adding either may not be real.", "atoms_in_the_cell": {"Hf": 9, "Nb": 8, "O": 70, "Zr": 16}, "density_g_per_cm3": 6.04, "youngs_modulus_gpa": 86.78, "mean_coordination": 6.182, "mean_bond_length_angstrom": 2.077, "formation_energy_ev_per_atom": -3.43, "static_dielectric_constant": 20.097, "refractive_index": 2.136, "tauc_gap_ev": 4.474, "bulk_modulus_gpa": 92.694, "shear_modulus_gpa": 32.285, "electronic_dielectric_constant": 4.389, "hse06_gap_between_levels_at_gamma_ev": 4.176, "failures": [], "structure_from_the_learned_potential": {"cubic_cell_side_angstrom": 11.073, "positions_angstrom": {"Hf": [[10.139, 2.006, 3.17], [10.208, 9.931, 6.061], [5.366, 10.712, 1.668], [2.156, 8.158, 6.08], [5.531, 0.549, 9.648], [7.187, 7.324, 4.832], [2.469, 3.01, 9.098], [0.56, 8.729, 0.392], [10.85, 7.683, 8.416]], "Nb": [[1.867, 10.53, 3.477], [4.302, 2.606, 6.588], [5.317, 8.041, 10.529], [9.71, 4.877, 5.123], [7.04, 2.973, 1.037], [7.469, 1.349, 6.545], [4.608, 10.324, 5.086], [5.291, 6.298, 7.282]], "O": [[6.841, 0.165, 8.094], [2.454, 2.451, 7.031], [3.308, 9.692, 6.866], [0.444, 7.165, 1.827], [10.77, 4.374, 6.545], [5.008, 0.869, 6.206], [9.098, 2.033, 6.998], [3.097, 10.473, 2.045], [6.694, 10.58, 10.938], [9.415, 9.13, 7.898], [5.69, 5.952, 5.345], [9.184, 0.411, 2.256], [3.302, 9.186, 4.361], [9.516, 5.495, 0.396], [1.046, 1.024, 2.665], [4.446, 6.441, 0.154], [3.842, 3.54, 4.998], [3.293, 2.201, 2.077], [1.804, 6.937, 4.425], [0.564, 9.402, 2.481], [9.268, 0.422, 10.144], [4.329, 0.651, 0.175], [5.526, 4.079, 1.813], [8.707, 2.994, 1.733], [0.52, 9.456, 9.275], [4.558, 4.434, 7.488], [7.062, 8.129, 9.452], [6.39, 2.798, 7.191], [4.926, 8.879, 1.012], [0.054, 0.228, 7.243], [5.097, 0.145, 3.595], [9.638, 8.794, 0.249], [9.147, 8.679, 4.405], [8.495, 6.114, 5.743], [3.549, 6.697, 6.279], [7.354, 6.447, 3.119], [2.296, 0.413, 9.509], [9.964, 0.328, 4.6], [4.129, 4.028, 10.234], [4.806, 9.692, 9.307], [4.509, 6.717, 3.017], [1.918, 5.265, 0.533], [1.997, 4.869, 8.776], [6.525, 7.797, 6.887], [0.478, 2.348, 8.802], [0.559, 7.016, 10.227], [2.743, 0.744, 4.626], [6.174, 9.247, 4.86], [4.422, 2.083, 8.665], [7.208, 9.848, 2.277], [0.895, 9.532, 4.93], [0.317, 3.414, 2.369], [6.656, 5.557, 8.48], [6.46, 1.423, 1.745], [8.16, 10.428, 6.152], [2.647, 8.506, 10.626], [0.027, 7.902, 6.365], [1.908, 7.72, 8.093], [9.066, 3.352, 4.367], [4.381, 7.12, 8.795], [10.474, 5.784, 3.636], [6.976, 4.627, 10.817], [0.61, 10.869, 0.295], [2.044, 2.695, 11.05], [6.67, 2.215, 10.258], [0.503, 2.477, 4.815], [9.365, 6.447, 8.696], [6.883, 7.269, 0.489], [2.674, 4.559, 3.024], [7.332, 1.283, 4.711]], "Zr": [[7.451, 9.285, 7.917], [5.926, 6.104, 1.801], [2.749, 9.583, 8.885], [8.095, 10.592, 3.914], [5.844, 3.8, 9.167], [3.392, 3.965, 1.098], [2.205, 2.638, 3.724], [8.148, 6.247, 10.194], [3.626, 5.754, 4.412], [0.056, 7.801, 3.721], [0.0, 0.379, 9.41], [2.525, 6.392, 9.926], [0.043, 5.228, 1.456], [2.333, 0.82, 0.666], [8.577, 10.419, 0.627], [0.071, 2.325, 6.792]]}}, "structure_relaxed_by_dft": {"cubic_cell_side_angstrom": 11.066, "positions_angstrom": {"Hf": [[10.134, 1.98, 3.169], [10.201, 9.923, 6.051], [5.34, 10.695, 1.671], [2.161, 8.158, 6.07], [5.525, 0.561, 9.645], [7.196, 7.336, 4.82], [2.458, 3.0, 9.107], [0.566, 8.713, 0.391], [10.86, 7.674, 8.401]], "Nb": [[1.869, 10.517, 3.484], [4.292, 2.627, 6.599], [5.334, 8.066, 10.508], [9.697, 4.862, 5.111], [7.05, 2.96, 1.041], [7.457, 1.362, 6.544], [4.595, 10.337, 5.107], [5.297, 6.315, 7.266]], "O": [[6.83, 0.172, 8.087], [2.431, 2.457, 7.039], [3.3, 9.712, 6.859], [0.423, 7.152, 1.814], [10.761, 4.363, 6.534], [5.031, 0.901, 6.195], [9.095, 2.034, 6.981], [3.096, 10.467, 2.042], [6.665, 10.539, 10.922], [9.427, 9.116, 7.874], [5.689, 5.958, 5.342], [9.163, 0.389, 2.256], [3.297, 9.18, 4.362], [9.519, 5.485, 0.395], [1.042, 1.009, 2.667], [4.479, 6.445, 0.13], [3.817, 3.55, 5.014], [3.292, 2.191, 2.091], [1.812, 6.943, 4.41], [0.594, 9.38, 2.472], [9.229, 0.39, 10.131], [4.318, 0.651, 0.173], [5.522, 4.062, 1.814], [8.724, 2.976, 1.728], [0.515, 9.447, 9.272], [4.55, 4.44, 7.484], [7.077, 8.149, 9.439], [6.386, 2.813, 7.209], [4.904, 8.862, 1.014], [0.047, 0.229, 7.242], [5.09, 0.141, 3.597], [9.629, 8.761, 0.226], [9.127, 8.671, 4.417], [8.475, 6.096, 5.732], [3.557, 6.709, 6.273], [7.356, 6.454, 3.108], [2.272, 0.426, 9.518], [9.964, 0.318, 4.585], [4.121, 4.042, 10.224], [4.784, 9.701, 9.297], [4.519, 6.698, 2.995], [1.941, 5.275, 0.539], [1.997, 4.863, 8.769], [6.544, 7.789, 6.884], [0.462, 2.345, 8.824], [0.571, 7.006, 10.211], [2.751, 0.733, 4.635], [6.164, 9.254, 4.889], [4.402, 2.083, 8.663], [7.181, 9.823, 2.283], [0.884, 9.527, 4.922], [0.335, 3.394, 2.385], [6.643, 5.574, 8.493], [6.476, 1.393, 1.72], [8.165, 10.444, 6.149], [2.63, 8.513, 10.624], [0.042, 7.886, 6.344], [1.92, 7.721, 8.085], [9.053, 3.335, 4.356], [4.386, 7.152, 8.786], [10.488, 5.767, 3.64], [6.982, 4.626, 10.834], [0.587, 10.86, 0.301], [2.046, 2.703, 11.063], [6.653, 2.215, 10.252], [0.497, 2.449, 4.816], [9.366, 6.45, 8.685], [6.904, 7.288, 0.489], [2.666, 4.558, 3.021], [7.321, 1.286, 4.702]], "Zr": [[7.466, 9.299, 7.901], [5.94, 6.098, 1.776], [2.729, 9.583, 8.883], [8.073, 10.599, 3.914], [5.843, 3.814, 9.171], [3.4, 3.96, 1.109], [2.193, 2.644, 3.723], [8.159, 6.252, 10.191], [3.622, 5.761, 4.4], [0.05, 7.786, 3.713], [11.047, 0.378, 9.413], [2.542, 6.386, 9.913], [0.055, 5.206, 1.451], [2.324, 0.816, 0.674], [8.546, 10.376, 0.631], [0.094, 2.326, 6.803]]}}, "run_times": ["melt and quench on the learned potential PET-MAD-S 1.6 (with VASP's single points, to correct its pressure), 6 runs (96 to 103 atoms): 4,986 to 11,513 s each on 4 vCPUs (AMD EPYC, Intel Xeon).", "r²SCAN+rVV10 relaxation in VASP, 6 runs (96 to 103 atoms): 248 to 915 s each on 16 vCPUs (AMD EPYC, Intel Xeon).", "r²SCAN response to a field in VASP, 4 runs (96 to 103 atoms): 1,126 to 2,189 s each on 16 vCPUs (AMD EPYC, Intel Xeon).", "r²SCAN+rVV10 force constants in VASP, 4 runs (96 to 103 atoms): 561 to 898 s each on 16 vCPUs (AMD EPYC).", "r²SCAN+rVV10 elastic constants in VASP, 6 runs (96 to 103 atoms): 604 to 1,525 s each on 16 vCPUs (AMD EPYC, Intel Xeon).", "HSE06 levels in VASP, 4 runs (96 to 103 atoms): 189 to 331 s each on 16 vCPUs (AMD EPYC, Intel Xeon).", "r²SCAN optical spectrum in VASP, 4 runs (96 to 103 atoms): 562 to 1,008 s each on 16 vCPUs (AMD EPYC, Intel Xeon).", "r²SCAN response to a field in VASP (again, by damped steps, as the Born charges had missed their sum rule) (103 atoms): 4,741 s on 16 vCPUs (AMD EPYC)."]}